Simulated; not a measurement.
{"what": "Decomposition of CoF2 in the gas", "formula": "CoF2", "about": "The first step by which one uncharged molecule falls into two, in the gas, which competes with atomic layer deposition. Routes of several steps, chains of radicals, reactions between molecules and those on surfaces weren't searched, and any of them can be far faster. The molecule is a precursor, a co-reactant or a possible by-product of a cycle that deposits a conductor, and may never have been made. Formulas show which atoms are joined, and no multiple bonds.", "method": {"program": "Our DFT code, in Gaussian basis sets, with all electrons and scalar relativity (X2C), but for the values that are marked as in plane waves.", "search": "The learned potential OrbMol-v2 searched each species' shapes, conformers and spins. It also ranked the breaking of every bond outside a ring, and the usual eliminations, in which an atom or group moves through a ring of up to six to another that then leaves. It sought the saddles of up to six with low products. DFT followed the loss of each ligand from a metal, and what the potential found likeliest of the rest. Retro-ene steps, those that break two bonds of a ring, and most within one alkyl group weren't searched.", "structures": "The lowest few forms of each low spin, and the saddles, were relaxed in PBE0-D3(BJ), which also gave the harmonic vibrations. That used x2c-TZVPPall on C and H, and the energies' basis on other atoms.", "energies": "Single points on those structures, each with a search for lower electronic states, in x2c-TZVPPall (quadruple zeta from K on) with added diffuse functions, and with no counterpoise correction. Open shells are unrestricted, and so is a singlet where that lowers it. Each species has the spin that is lowest in ωB97M-V, which is the main method, and a saddle has the molecule's. ωB97M(2) is a double hybrid, which can fail badly for a partly filled d shell.", "CCSD(T)": "On restricted Hartree–Fock orbitals, in x2c-TZVPPall, plus MP2's change on going to x2c-QZVPPall with added diffuse functions. Hf to Hg instead have cc-pwCVTZ-PP and cc-pwCVQZ-PP, with core potentials. The valence is correlated, with any shells just under it. It isn't extrapolated to a complete basis.", "ωB97M-V in PySCF": "A repeat in a second code, PySCF, on the same structures, in def2-TZVPPD, which has core potentials beyond Kr and otherwise no relativity.", "plane_waves": "Four functionals that are used on metals' surfaces are shown for comparison, and enter no rate. They are PAW single points on the same structures and spins, with 10 Å or more between periodic images, and cutoffs centred on 510 or 570 eV. RPBE has no dispersion, and optB88-vdW is close kin to rev-vdW-DF2, so their agreement shows little.", "thermal_terms": "An ideal gas of rigid rotors with unscaled harmonic vibrations, in one conformer. The entropy of modes under about 100 cm⁻¹ is damped by Grimme's formula. All the methods share these terms, and the spin–orbit shift.", "charges_and_bond_orders": "Intrinsic charges come from our DFT code's own form of intrinsic atomic orbitals, and bond orders are Wiberg–Mayer indices in similar orbitals.", "rates": "A channel with a saddle has transition-state theory's rate, with no tunnelling. One without is a rough ceiling, as no path was calculated: the equilibrium constant, times the rate at which its products would rejoin at every collision of hard spheres 5 Å across. That ceiling and kT/h cap every channel. A barrier to rejoining, a change of spin or the need to line up can make the real rate lower by powers of ten. Each is then slowed to 100 Pa of N2 by Lindemann and Hinshelwood's formula, with strong collisions and harmonic states. They're forward rates alone, and an error of 10 kJ/mol changes one 8-fold at 300 °C. The shared entropies' error can be tenfold too, and isn't in the spread."}, "check_against_measurements": "On 30 measured transition metals' bond enthalpies (nearly all to F, Cl or methyl, and none of them to Zr or Hf), ωB97M-V is off by a mean of 18 kJ/mol (4.8%), and passes the marks that were set beforehand. Against 5 measured rates of silanes' and aluminium alkyls' eliminations at high pressure, the rates were off by a mean factor of 18.1 in ωB97M-V, 19.8 in PBE0-D3(BJ) and 86.0 in r²SCAN-D4. As free-energy barriers, in ωB97M-V, 8 differences between them of over 0.2 eV (0.68 on average) were 29% off, and 100% had the right sign. So ωB97M-V missed our pass mark (tenfold, with differences under 50% off and 85% right in sign). No transition metal's rate was checked, nor the slowing at low pressure.", "searched": {"starts_of_the_molecule": 14, "channels_ranked_by_the_learned_potential": 2, "saddles_sought": 0, "saddles_that_it_found": 0}, "doubts": ["Some of these results are doubtful; see the notes after them."], "channels": [{"reaction": "CoF2 → CoF + F", "how": "a ligand leaves the metal", "products_less_the_molecule": {"enthalpy_at_298_K_kJ_per_mol": {"ωB97M-V": 519.8, "PBE0-D3(BJ)": 521.8, "r²SCAN-D4": 528.8, "ωB97M(2)": 517.0, "CCSD(T)": 554.3, "ωB97M-V in PySCF": 510.7}, "agreement": "They agree on its sign, and span 44 kJ/mol, or 8% of ωB97M-V's.", "the_same_in_plane_waves": {"rev-vdW-DF2": 532.4, "r²SCAN+rVV10": 532.5, "optB88-vdW": 524.1, "RPBE": 503.0}, "spin–orbit_shift_within_those_kJ_per_mol (only degenerate radicals' and atoms' first-order lowering)": -1.4, "PBE0-D3(BJ)_entropy_at_298_K_and_1_bar_J_per_mol_K": 130}, "ceiling_on_the_forward_rate_at_300_°C": {"log10_per_s_in_100_Pa_of_N2": {"ωB97M-V": -35.7, "PBE0-D3(BJ)": -35.9, "r²SCAN-D4": -36.5, "ωB97M(2)": -35.5, "CCSD(T)": -38.8}, "in_ωB97M-V": {"at_high_pressure": {"log10_per_s": -30.6, "Arrhenius_energy_kJ_per_mol": 518, "log10_of_the_prefactor_per_s": 16.6}, "log10_of_the_share_of_10_Pa_of_this_reactant_that_this_step_alone_would_split_at_equilibrium": -18.3}}}], "these_channels_together": {"conditions": "10 Pa of the vapour in 100 Pa of N2. In ωB97M-V at 300 °C the fastest is CoF2 → CoF + F, which has only a ceiling. It's for single molecules, with no oligomer counted.", "fastest_of_them_at_300_°C": "the same in every method", "log10_of_the_ceiling_on_the_forward_rate_per_s": {"100 °C": {"ωB97M-V": -60.7, "PBE0-D3(BJ)": -60.9, "r²SCAN-D4": -61.9, "ωB97M(2)": -60.3, "CCSD(T)": -65.4}, "200 °C": {"ωB97M-V": -45.5, "PBE0-D3(BJ)": -45.7, "r²SCAN-D4": -46.5, "ωB97M(2)": -45.2, "CCSD(T)": -49.2}, "300 °C": {"ωB97M-V": -35.7, "PBE0-D3(BJ)": -35.9, "r²SCAN-D4": -36.5, "ωB97M(2)": -35.5, "CCSD(T)": -38.8}, "400 °C": {"ωB97M-V": -28.8, "PBE0-D3(BJ)": -29.0, "r²SCAN-D4": -29.5, "ωB97M(2)": -28.6, "CCSD(T)": -31.4}}, "spread_across_methods_in_powers_of_ten": {"100 °C": 5.1, "200 °C": 4.0, "300 °C": 3.3, "400 °C": 2.8}, "°C_at_which_the_ceiling_on_the_forward_rate_reaches_0.01_per_s": {"ωB97M-V": "over 800", "PBE0-D3(BJ)": "over 800", "r²SCAN-D4": "over 800", "ωB97M(2)": "over 800", "CCSD(T)": "over 800"}, "°C_at_which_CoF2 → CoF + F_alone_would_split_1%_of_10_Pa_of_its_reactant_at_equilibrium": {"ωB97M-V": "over 800", "PBE0-D3(BJ)": "over 800", "r²SCAN-D4": "over 800", "ωB97M(2)": "over 800", "CCSD(T)": "over 800"}}, "species": [{"species": "CoF2", "spin_in_ωB97M-V": "quartet", "spins_relaxed_in_DFT": ["doublet", "quartet"], "in_PBE0-D3(BJ)": {"ligands": [{"ligand": "F", "count": 2, "distances_Å": {"Co–F": [1.731]}, "summed_bond_order": 0.52, "intrinsic_charge_e": -0.71}], "centre's_charge_e": {"intrinsic": 1.41, "Bader": 1.41}, "dipole_moment_D": 0.0, "highest_filled_level_eV": -8.89, "orbital_gap_eV": 4.93, "zero_point_energy_kJ_per_mol": 10.2, "entropy_at_298_K_J_per_mol_K": 261, "atoms_Å": "Co 0.000 0.000 0.000; F -1.297 -0.728 0.886; F 1.297 0.728 -0.886"}}, {"species": "CoF", "spin_in_ωB97M-V": "broken-symmetry triplet", "spins_relaxed_in_DFT": ["singlet", "triplet", "quintet"], "other_low_spins'_electronic_energies_over_it_kJ_per_mol": {"quintet": {"ωB97M-V": 31.1, "PBE0-D3(BJ)": 6.6, "r²SCAN-D4": 18.8, "ωB97M(2)": 25.0}}, "in_PBE0-D3(BJ)": {"ligands": [{"ligand": "F", "count": 1, "distances_Å": {"Co–F": [1.735]}, "summed_bond_order": 0.6, "intrinsic_charge_e": -0.69}], "centre's_charge_e": {"intrinsic": 0.69, "Bader": 0.69}, "atoms_Å": "Co 0.000 0.000 0.000; F 1.145 0.764 -1.056"}}, {"species": "F", "spin_in_ωB97M-V": "doublet"}], "relaxed_again_in_plane_waves": {"method": "From the same search, relaxed in rev-vdW-DF2 with the spin held, and with vibrations by finite differences. Its entropy is harmonic, at 1 bar, with softer modes raised to 50 cm⁻¹.", "species": [{"species": "CoF2", "in_rev-vdW-DF2": {"spin": "quartet", "entropy_at_298_K_J_per_mol_K": 268, "wavenumbers_cm⁻¹_(imaginary_as_negative)": "106 156 614 789"}}]}, "notes_on_the_results": {"doubts": ["ωB97M-V's energy of CoF2 → CoF + F is 34 kJ/mol below CCSD(T)'s 559 (both electronic), so the main value is unsure.", "Our DFT code warned of CoF2 in r²SCAN-D4 (unstable start), so that method's value is less sure.", "Our DFT code warned of CoF2 in CCSD(T) (reference not lowest), so that method's value is less sure.", "In ωB97M-V, CoF is a mixture of spins (⟨S²⟩ is 2.33, against 2.00 for a pure triplet), and its energy isn't corrected for that.", "CCSD(T) is unsure for CoF, whose T1 diagnostic is 0.103."]}, "run_times": ["search over shapes, conformers and spins, with the learned potential OrbMol-v2, 2 runs (2 to 3 atoms): 11 to 13 s each on 4 vCPUs (AMD EPYC).", "rev-vdW-DF2 relaxations and vibrations in plane waves, in our DFT code (3 atoms): 2,397 s on 8 vCPUs (AMD EPYC).", "single points in four functionals in plane waves, in our DFT code, 4 runs (1 to 3 atoms): 52 to 557 s each on 8 vCPUs (AMD EPYC).", "PBE0-D3(BJ) relaxations and vibrations, in our DFT code, 3 runs (1 to 3 atoms): 5 to 551 s each on 4 vCPUs (AMD EPYC).", "single points in four functionals, with PBE0's charges and bond orders, in our DFT code, 4 runs (1 to 3 atoms): 7 to 101 s each on 4 vCPUs (AMD EPYC).", "survey of the ways to fall apart, with the learned potential OrbMol-v2 (3 atoms): 29 s on 4 vCPUs (AMD EPYC).", "CCSD(T) in a triple-zeta basis, and MP2 in a quadruple-zeta one, in our DFT code, 4 runs (1 to 3 atoms): 4 to 196 s each on 4 vCPUs (AMD EPYC, Intel Xeon)."]}